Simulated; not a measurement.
{"formula": "Ba2HTeF", "space_group": "I-4m2", "property": "spin–orbit splittings at the band edges", "method": {"name": "r²SCAN with spin–orbit coupling", "program": "dft", "known_error": "In our tests on 11 semiconductors with no atom heavier than tellurium, r²SCAN's split-off energies were typically 5% under the measured ones (in Carrier and Wei, arXiv:cond-mat/0403409), while its gaps are usually too narrow, and its spin splittings have had only one test against measurement (Sakano et al., arXiv:1205.3005)."}, "notes": ["The bands, and so the gap, were made self-consistent with spin–orbit coupling, with no atom moved.", "Coordinates of k are in the reciprocal axes of the conventional cell.", "The remaining notes are on the crystal's structure and ground state.", "The gap in r²SCAN+rVV10 is typically 20 to 30% too narrow, by our tests.", "With spin–orbit coupling a gap in r²SCAN+rVV10 is usually too narrow, so it needn't be nearer the real one than the gap without."], "values": {"r²SCAN_gap_without_the_coupling_eV": 2.24, "r²SCAN_gap_with_the_coupling_eV": 2.0, "valence_top_at": "zone-boundary point k = (0, 0, 1)", "conduction_bottom_at": "zone-boundary point k = (0, 0, 1)", "valence_spin_splitting_meV": 0, "valence_spin_splitting_coefficient_α_eV_Å": "under 0.05", "conduction_spin_splitting_meV": 0, "conduction_spin_splitting_coefficient_α_eV_Å": "under 0.05"}, "structure": {"cell": {"a": 4.375, "c": 13.754}, "sites": [["Ba", "4e", 0, 0, 0.3572], ["H", "2c", 0, 0.5, 0.25], ["Te", "2a", 0, 0, 0], ["F", "2d", 0, 0.5, 0.75]], "relaxed_in": "r²SCAN+rVV10", "starting_structure": "a calculated one from the Alexandria database"}, "ground_state": {"method": "r²SCAN+rVV10", "program": "dft", "energy_above_hull_meV_per_atom": 0, "magnetic_order": "none"}, "notes_on_the_results": {"notes": ["Without the coupling, the valence edge at the zone-boundary point k = (0, 0, 1) has three levels within 573 meV. With it, the second pair of levels there lies 344 meV lower than the first, and the third 1.01 eV lower. The closest fit to one threefold level has a split-off energy of 665 meV. That doesn't count as a value, since levels so far apart may be unrelated, and fit by chance.", "Without the coupling, the conduction edge isn't a threefold level that lies clear of the other bands, so it gets no split-off energy.", "Spins at the valence edge: the band's two branches lie within 1 meV of each other. Near the zone-boundary point k = (0, 0, 1) they have no splitting that is linear in k, or one with a coefficient under 0.05 eV Å. The fit gives about 0.009, which is too small to be resolved here.", "Spins at the conduction edge: the band's two branches lie within 1 meV of each other. Near the zone-boundary point k = (0, 0, 1) they have no splitting that is linear in k, or one with a coefficient under 0.05 eV Å."]}, "run_times": {"this_property": ["r²SCAN single point, 2 runs (5 atoms): 7 s (64 k-points) and 17 s (288 k-points) on 4 vCPUs (Intel Xeon).", "r²SCAN single point with band energies, 6 runs (5 atoms, 64 k-points): from 8 s (bands at 10 k-points) to 16 s (bands at 55 k-points) on 4 vCPUs (Intel Xeon), summing to 58 s.", "r²SCAN+SOC single point with band energies (5 atoms, 64 k-points, with a search for the band edges over many further k-points): 18 s on 16 vCPUs (Intel Xeon).", "Together these used 10 vCPU-minutes."]}}